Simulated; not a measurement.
{"formula": "TmAu", "space_group": "Pm-3m", "property": "relaxed structure and ground state", "method": {"name": "r²SCAN+rVV10", "program": "our DFT code", "spin_orbit_shift_from": {"band gap": "r²SCAN+SOC in VASP"}, "in_general": "The crystal is relaxed with density functional theory in our DFT code, a plane-wave PAW code, using r²SCAN+rVV10, with spin. That is r²SCAN, a meta-GGA functional, with the nonlocal rVV10 term for dispersion forces. DFT starts from a learned potential's guess (PET-MAD or PET-OMat) where that lies near the starting structure, and from the starting structure too where the guess goes far. A few collinear magnetic orders are tried wherever a moment survives, and the relaxation keeps the starting symmetry unless such an order lowers it. All this is at 0 K, for perfectly ordered crystals, without zero-point energy, spin–orbit coupling or a Hubbard U.", "caveats": ["Holding 4f in the core leaves false steps in formation energy. Beyond La's own error against measurement, our sesquioxides in plain r²SCAN are bound too weakly by 0.4 eV for each Pr, 0.25 for Nd and 0.1 for Sm, and too strongly by up to 0.1 for Tb to Er and 0.2 for Tm.", "The steps are smaller in alloys. The energy above competing phases mostly cancels these steps. A frozen 4f shell overstates the lanthanides' contraction. In our r²SCAN tests against measured cells, insulators' volumes were typically 2% too large with Pr or Nd and 1 to 2% too small with Dy to Tm, against 0.5% too large with Y, La or Lu.", "Our PAW files hold the 4f electrons of Tm in the core, as those of a trivalent ion, so its 4f moments and levels are left out unless a method treats that shell by name."]}, "notes": ["Tm is calculated as trivalent, with its 4f electrons held in the core, so their moment and levels are left out. Its PAW file is pslibrary's, regenerated by Quantum ESPRESSO 7.5's atomic code with an added f projector that was set by agreement with VASP.", "Holding 4f in the core leaves false steps in formation energy. Beyond La's own error against measurement, our sesquioxides in plain r²SCAN are bound too weakly by 0.4 eV for each Pr, 0.25 for Nd and 0.1 for Sm, and too strongly by up to 0.1 for Tb to Er and 0.2 for Tm. Gd's and Lu's, with 4f in the valence, are 0.15 and 0.2 too weak on that scale. The steps are smaller in alloys. The energy above competing phases mostly cancels these steps. A frozen 4f shell overstates the lanthanides' contraction. In our r²SCAN tests against measured cells, insulators' volumes were typically 2% too large with Pr or Nd and 1 to 2% too small with Dy to Tm, against 0.5% too large with Y, La or Lu."], "values": {"volume_Å3_per_atom": 21.47, "density_g_per_cm3": 14.15, "band_gap_eV": 0.0, "band_gap_with_spin_orbit_eV": 0.0, "magnetic_order_without_4f_moments": "none"}, "structure": {"cell": {"a": 3.502}, "sites": [["Tm", "1a", 0, 0, 0], ["Au", "1b", 0.5, 0.5, 0.5]], "relaxed_in": "r²SCAN+rVV10", "starting_structure": "a measured one from the Crystallography Open Database", "before_relaxation": {"space_group": "Pm-3m", "cell": {"a": 3.52}, "sites": [["Tm", "1a", 0, 0, 0], ["Au", "1b", 0.5, 0.5, 0.5]]}}, "measured": ["Measured at an unlisted temperature: a = 3.520 Å (McMasters et al., Journal of the Less Common Metals, 1971; COD 1510316). The relaxed volume is 1.5% smaller."], "notes_on_the_results": {"notes": ["Relaxed TmAu: space group Pm-3m, 2 atoms in the primitive cell, 21.47 Å³ per atom, 14.15 g/cm³", "Neighbours: Tm has 8 Au at 3.03 Å and 6 Tm at 3.50 Å. Au has 8 Tm at 3.03 Å and 6 Au at 3.50 Å.", "Formation energy: −0.978 eV per atom, from hcp Tm (space group P6_3/mmc) and fcc Au (space group Fm-3m).", "Magnetism: no moments. No lower state came from starting with parallel spins. Tm's 4f moment is left out, since its 4f electrons are held in the core.", "Band gap (r²SCAN+rVV10): none, so it is a metal. The density of states at the Fermi level, averaged over about 0.1 eV, is 0.45 per eV per atom.", "In VASP's r²SCAN it is a metal with spin–orbit coupling and without it. The coupling hardly changes the density of states at the Fermi level.", "In VASP's r²SCAN the coupling lowers the formation energy by 0.002 eV per atom, which would take the value in our DFT code's r²SCAN+rVV10 to −0.980."]}, "run_times": {"this_calculation": ["Our DFT code, r²SCAN+rVV10 single point, 4 runs (2 atoms): from 5 s (256 k-points, spin-polarised) to 7 s (1,372 k-points, spin-polarised, light settings) on 4 vCPUs (Intel Xeon), summing to 24 s.", "Our DFT code, r²SCAN+rVV10 relaxation, 2 runs (2 atoms, 5 steps): 11 s (2,048 k-points) and 17 s (5,324 k-points) on 4 vCPUs (Intel Xeon).", "Our DFT code, r²SCAN+rVV10 single point with band energies (2 atoms, 11×11×11 k-mesh, bands at 176 k-points): 6 s on 4 vCPUs (Intel Xeon)."]}}